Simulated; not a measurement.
{"formula": "TaI2Cl3", "space_group": "P-1", "property": "point defect", "of": {"defect": "I on Cl's site", "site": ["Cl", "2i", 0.0983, 0.783, 0.6057]}, "method": {"name": "HSE06 supercell at one k-point, with the atoms held where r²SCAN+rVV10 left them after a search in PBEsol, and corrected for its size", "program": "VASP 6.6.1, with our DFT code for the band gap and the permittivities, and pydefect 0.10.1 for the correction"}, "notes": ["Charges from +2 to −4 were calculated, in a supercell of 48 atoms whose images lie 12.0 Å apart. There, at one mean-value k-point, away from Γ, VASP relaxed 25 defect structures with PBEsol, and then, with r²SCAN+rVV10, the best at each charge that the defect held. A relaxation stops, often at its first step in the second functional, once it is predicted to gain under 4 meV more in the first or 8 meV in the second, and that gain is counted. One that runs out of steps may have up to 50 meV left. The size correction (after Kumagai and Oba) uses a static permittivity of 4.9 to 8.1 by axis. Of three sites it is on the one that is lowest at a charge of 0, by 0.03 and 0.08 eV in PBEsol. Its other charges were started only there, and on another site its levels may differ.", "An electron that might trap itself beside it wasn't sought. Only the nearest neighbours are listed, so longer bonds may be left out.", "The remaining notes are on the crystal's structure and ground state.", "With spin–orbit coupling a gap in r²SCAN+rVV10 is usually too narrow, so it needn't be nearer the real one than the gap without."], "caution": "Some of these results are doubtful; see the notes after them.", "structure": {"cell": {"a": 6.223, "b": 6.971, "c": 10.429, "alpha": 109.41, "beta": 91.84, "gamma": 112.48}, "sites": [["Ta", "2i", 0.1092, 0.2384, 0.2195], ["I", "2i", 0.2911, 0.1741, 0.9622], ["I", "2i", 0.4962, 0.6072, 0.3456], ["Cl", "2i", 0.0983, 0.783, 0.6057], ["Cl", "2i", 0.0779, 0.5803, 0.8567], ["Cl", "2i", 0.2706, 0.0045, 0.2522]], "relaxed_in": "r²SCAN+rVV10", "starting_structure": "a calculated one from the Open Quantum Materials Database"}, "values": {"host_band_gap_eV": 2.44, "stable_charges": [0], "further_charges_may_be_stable": true, "transition_levels": []}, "ground_state": {"method": "r²SCAN+rVV10", "program": "our DFT code", "energy_above_hull_meV_per_atom": 15, "magnetic_order": "none"}, "notes_on_the_results": {"notes": ["VASP then ran HSE06 on four of the defect's structures and on the perfect cell, with the atoms held. Those are the states that were stable in r²SCAN or might become so, and the hybrid hasn't tested any other charge. The valence-band top is the perfect cell's highest level, moved by r²SCAN's step from its k-point to the true top, and the gap of 2.4 eV is HSE06's by our DFT code. These values leave out spin–orbit coupling, which narrows the ground state's gap by 0.23 eV.", "The study in r²SCAN has these doubts. A hole traps itself beside it by 0.27 eV, and in the perfect crystal by 0.36 eV, so the defect hardly binds it, and the energy and levels at a charge of +1 aren't counted. The hybrid ran only on its structures, so a level beside a charge of +1 isn't settled here either.", "The defect is neutral at every Fermi level, with no level found in the gap. No positive state was found to be stable in the gap (though the crossing (+1/0) lies only 0.12 eV inside the valence band). No negative state was found to be stable in the gap (though the crossing (0/−1) lies only 0.09 eV inside the conduction band).", "Counting from the valence-band top, the study from r²SCAN+rVV10's energies, in the same gap, has (+1/0) at 0.27 eV. That study's energy at a charge of +1 isn't plain r²SCAN's, whose self-interaction tends to spread a carrier. The trapped hole's energy is taken from its orbital, as calculated in the same structure without that carrier. Not all of that study's levels are settled.", "At a charge of 0, it has 1 Ta at 2.63 Å, where Cl had 1 Ta at 2.28 Å, and lies 0.3 Å off the site.", "HSE06 often makes so wide a gap too narrow, by a few tenths of an eV or, in the widest, by over 2 eV, so levels may lie further from one edge or both than is given, and one just inside the true gap may be missed.", "The remaining notes are on the crystal's structure and ground state.", "The crystal's relaxation moved far from the starting structure.", "In our tests on crystals of molecules, so narrow a gap in r²SCAN+rVV10 was typically 25 to 40% narrower than HSE06's."], "on_the_method": {"known_error": "This sort of defect wasn't checked systematically, but donors' levels deeper than 0.1 eV were 0.3 eV from measured ones on average, and anion vacancies' 0.5 eV."}}, "run_times": {"this_property": ["Our DFT code, r²SCAN single point (12 atoms, 24 k-points): 11 s on 4 vCPUs (Intel Xeon).", "Our DFT code, r²SCAN single point (12 atoms, 120 k-points): 15 s on 16 vCPUs (Intel Xeon).", "Our DFT code, r²SCAN single point with band energies, 2 runs (12 atoms, 24 k-points): 10 s (bands at 38 k-points) and 11 s (bands at 77 k-points) on 16 vCPUs (Intel Xeon).", "Our DFT code, r²SCAN single point with band energies, 2 runs (12 atoms): 17 s (24 k-points, bands at 15 k-points) and 36 s (60 k-points, bands at 4 k-points) on 4 vCPUs (Intel Xeon).", "Our DFT code, HSE06 single point with band energies (12 atoms, 24 k-points, bands at 3 k-points): 4.4 min on 16 vCPUs (Intel Xeon).", "Our DFT code, r²SCAN DFPT Γ-point phonons, permittivity and Born charges with their ground state (12 atoms, 48 k-points, further k-points of its own for the field's response): 78 s on 16 vCPUs (Intel Xeon).", "pydefect, finite-size charge corrections, 35 runs: 2 to 5 s each on 4 vCPUs, summing to 96 s.", "Its runs, timed or not, include those on the perfect crystal, and the semilocal search for the defect's structures."]}}